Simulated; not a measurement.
{"film": "amorphous In–Ga–Zn oxide (In:Ga:Zn = 1:1:2)", "defect": "an oxygen vacancy", "series": "Oxygen vacancies in amorphous In–Ga–Zn oxide (In:Ga:Zn = 1:1:2), from site to site", "method": "Plane-wave PAW DFT in our DFT code, at the one k-point (¼, ¼, ¼) and at the film's own fixed lattice. r²SCAN found the structures, with the middle of a smooth cutoff at 330 eV in the searches and then at 540 eV. HSE06, DD-PBE0 and HISS are single points at those structures, at 510 eV. DD-PBE0 has 1/ε∞ = 0.28 of exact exchange, by the film's calculated ε∞, and HISS is a double range-separated hybrid. An even number of electrons was relaxed without spin, and then tested for a lower magnetic state in r²SCAN, but in the hybrids only at saddles with a narrow gap. \"HSE06, relaxed\" is no single point, but has each structure converged again in HSE06. At each charge DFT relaxed starting structures about the site, and for a full shell that stayed there a learned potential proposed more. The lowest form at the site was taken, which needn't be the lowest in the cell. Where hops were searched, it then settled, step by step, into any lower minimum that it reaches with its electrons kept, either over less than 0.2 eV or, if that minimum is no hop away, by a way no higher than its lowest hop. Values are for the settled form unless they say otherwise. A vacancy lies at that O site of the perfect film which is left over when all O are matched to those by the least movement, so it can move while trapped electrons stay on some of the same metals. An ionised one often settles at another site, and its main level then includes that move. Annealing, which wasn't done, would let an ionised one find lower sites and the glass close up further about it, and so raise its levels. A formation energy has the Fermi level at the conduction edge, counts O from ½O₂ and H from ½H₂ at rest, and has Kumagai and Oba's correction for a charge's images. A level (q/q′) is the Fermi level at which those charges tie. Levels are counted from the same method's conduction edge in the perfect cell, with its atoms at rest, so a negative one is in the gap and a positive one in the band. That edge is at Γ, from a 2×2×2 mesh. Electrons that spread over more than a quarter of the atoms are the band's, and give no value. Atoms' shares and charges, lengths and harmonic wavenumbers are r²SCAN's. A free energy adds the ideal gas and three modes for each atom that comes or goes, and no other change in the film's vibrations or edges. To see whether the glass itself had relaxed, each full shell's form was undone, with any missing O put back in the best of up to 25 holes. A form one hop away wasn't, and may include such a gain. It's the end of one of the lowest few hops, and others may end lower. In, Ga and Zn count as bonded to O within 2.65, 2.35 and 2.5 Å, and to H within 2.45, 2.2 and 2.25. A bond to O is broken or made if it passes that by 0.15 Å on both sides. Coordinates are in Å from the O, the vacant site, the H or the middle of two H.", "film's_making": "The film is modelled by 8 cubic, periodic and stoichiometric cells of 162 atoms, with no surface and no hydrogen of their own. A learned potential cooled each from a melt, at 30 K/ps from 1,900 to 700 K, at no pressure. Most compositions were cooled more slowly, but those like this one then tend to crystallise. r²SCAN relaxed the cells to zero pressure, though a cube keeps a shear stress of about 1 GPa, and aged them: it put a vacancy (neutral, and +2) or a proton at each O, or a hydride beside each metal atom, relaxed, undid that and relaxed again, and kept any form that was over 0.04 eV lower with no O–O or metal–metal bond. A wider search can still find lower ones. A sputtered or ALD film isn't made so, and its structure may differ.", "known_errors": "At 34 sites r²SCAN's search was repeated with twice the effort and another seed. Of their 60 forms, 49 kept their energy within 0.05 eV. Seven came out lower, by up to 0.4 eV (about 30% of r²SCAN's gap), and four higher, by up to 0.75. Forms in five compositions were relaxed again in cells eight times as large, in r²SCAN at the lower cutoff and with no new search. Some bare vacancies then gave their electrons to the band, and fell by 0.4 to 1.5 eV (30% of r²SCAN's gap or more), so the small cell can hold forms that a film wouldn't. They were all three neutral ones whose filled level lay within 0.3 eV of the conduction edge, three of 13 from there to 0.7, and seven of nine at +1 within 0.6, but none of 13 deeper forms. With electrons kept at the defect, 39 levels moved by 0.05 eV (root mean square; 4% of that gap), and 81 formation energies by 0.06, but 20 others, in which more than five atoms move over 0.5 Å, by 0.18 (15%). At the same structures, 16 r²SCAN levels differed in VASP by 0.04 eV, and 40 formation energies by 0.07 (root mean squares; 3 and 5% of the gap). From each method's conduction edge, 29 levels lay on average 0.57 eV higher in r²SCAN than in the RPA with G₀W₀'s edge, and 0.40 higher in HSE06 (19 and 14% of G₀W₀'s gap). DD-PBE0's and HISS's differed from the RPA's by 2 and 5% of it (root mean squares), though their gaps are 17% wider. Where the ionised vacancy barely stays at its site, how far it settles depends on the search. ", "lab_check": "We found no measured thermodynamic level or formation energy of this defect in an amorphous film, so those and their trends with composition are unchecked. In crystalline ZnO, each method makes the vacancy deep, with no stable +1 charge, as is observed. Its filled level's depth there was 32% (1.0 eV) less than its absorption peak's energy in HSE06, which misses our bar of 0.8 eV, and 9 to 11% less in DD-PBE0 and HISS. With no bar set, 53 neutral vacancies' filled levels in amorphous InGaZnO₄ were compared with the mean optical depths of states in two sorts of transistor, which were put down to vacancies only by comparison with DFT. On average HSE06's were 17 and 31% too shallow, DD-PBE0's 36 and 13% too deep, and HISS's within 15%. HSE06's gap of amorphous InGaZnO₄ is 21% under measured ones, and DD-PBE0's and HISS's are 8 to 9% over.", "cell": {"atoms": "In18 Ga18 Zn36 O90", "side_Å": 12.8, "film's_density_g/cm³": 5.67}, "site": "cell 6, site 156 (Ga2Zn), an O that was chosen at random, apart from its cell's others", "that_O_in_the_perfect_film": {"its_metals_(and_how_many_O_each_has)": "Ga at 1.84 Å (4 O), Ga at 1.88 Å (4 O), Zn at 1.97 Å (4 O)", "Bader_charge_e": -1.29, "electron's_potential_energy_over_the_mean_at_O_eV": 0.06, "atoms_within_3.5_Å_xyz": "O 0.00 0.00 0.00; Ga 1.04 1.02 1.13; Ga -1.30 -1.07 0.85; Zn -0.56 1.10 -1.53; O -1.99 1.95 -0.23; O 2.77 0.60 0.55; O -2.70 -1.04 -0.36; O 0.52 0.47 2.84; O -0.54 -2.76 0.96; O 0.50 2.84 0.96; O 2.14 -2.33 0.27; Zn 0.66 -3.10 -0.71; O -2.22 -0.53 2.34; Ga -3.09 0.68 -0.97; O -0.23 -2.43 -2.28; O -2.14 0.65 -2.56; Zn 3.23 -0.99 -0.61; O 0.39 2.59 -2.26"}, "cell's_gap_eV": {"r²SCAN": 1.37, "HSE06": 2.51, "DD-PBE0": 3.5, "HISS": 3.43, "HSE06, relaxed": 2.55}, "calculated_static_permittivity_in_the_correction": 11.5, "charges": [{"charge": "+2", "starting_structures": "29, of which 3 went to another place or bonding", "film's_change": {"furthest_move": "O by 1.63 Å", "move_over_0.5_Å": "11 O, 2 Ga, 3 Zn and 1 In", "bonds_broken": "4 In–O and 5 Zn–O", "bonds_made": "1 In–O, 3 Ga–O and 5 Zn–O"}, "atoms_within_3.5_Å_xyz": "Zn -0.28 0.87 -1.63; O 1.60 1.06 -0.32; O -1.47 1.60 -0.01; O 0.47 -1.03 -1.87; Ga 1.09 1.33 1.42; Zn 0.13 -2.44 -0.54; Zn 2.32 -0.69 -0.89; O 0.17 0.23 2.63; O 1.86 -2.09 0.32; O -2.59 -1.24 -0.08; Ga -2.79 0.50 -0.75; O -2.05 0.46 -2.42; Ga -2.05 -1.89 1.58; O -0.51 -2.86 1.42; O 0.42 3.03 1.41; O 0.56 2.37 -2.46", "formation_energy_eV": {"r²SCAN": 3.11, "HSE06": 3.23, "DD-PBE0": 4.12, "HISS": 4.29, "HSE06, relaxed": 3.29}, "of_which_the_images'_correction_in_r²SCAN_eV": 0.42}, {"charge": "+1", "starting_structures": "4, of which 2 gave electrons to the conduction band", "trapped_electrons": {"of_the_highest_filled_level": "Ga with 3 O has 26% (and gains 0.40 e), Ga with 3 O has 17% (and gains 0.28 e)", "closest_of_those_metals": "Ga–Ga at 3.14 Å, against 3.15 in the perfect film"}, "film's_change": {"furthest_move": "Zn by 1.75 Å", "move_over_0.5_Å": "1 Zn and 1 O", "bonds_made": "1 Zn–O"}, "trapped_electrons'_Kohn–Sham_level_eV": {"r²SCAN": -0.65, "HSE06": -1.19, "DD-PBE0": -2.07, "HISS": -1.73, "HSE06, relaxed": -1.29}, "formation_energy_eV": {"r²SCAN": 4.52, "HSE06": 4.71, "DD-PBE0": 5.2, "HISS": 5.5, "HSE06, relaxed": 4.74}, "of_which_the_images'_correction_in_r²SCAN_eV": 0.14}, {"charge": "0", "starting_structures": "31, of which 9 gave electrons to the conduction band", "trapped_electrons": {"of_the_highest_filled_level": "Ga with 3 O has 22% (and gains 0.72 e), Ga with 3 O has 16% (and gains 0.49 e)", "closest_of_those_metals": "Ga–Ga at 2.55 Å, against 3.15 in the perfect film"}, "film's_change": {"furthest_move": "Zn by 1.84 Å", "move_over_0.5_Å": "1 Zn", "bonds_made": "1 Ga–O and 1 Zn–O"}, "atoms_within_3.5_Å_xyz": "Ga 0.74 0.69 1.05; Ga -1.14 -1.03 1.00; O 2.56 0.39 0.62; O -2.55 -1.12 -0.25; O 0.58 2.78 0.64; O -2.08 2.03 -0.32; O -0.46 -2.79 1.05; O 0.54 0.73 2.97; Ga -3.06 0.53 -0.84; O -0.20 -2.39 -2.25; O 2.18 -2.47 0.21; Zn 0.65 -3.16 -0.70; O -2.23 -0.60 2.46; Zn 3.22 -1.05 -0.61", "trapped_electrons'_Kohn–Sham_level_eV": {"r²SCAN": -0.99, "HSE06": -1.69, "DD-PBE0": -2.6, "HISS": -2.3, "HSE06, relaxed": -1.73}, "formation_energy_eV": {"r²SCAN": 4.03, "HSE06": 3.99, "DD-PBE0": 4.07, "HISS": 4.5, "HSE06, relaxed": 3.99}, "a_lower_form_one_hop_away": {"hop": "the vacancy moves", "barrier_in_r²SCAN_eV": 3.59, "formation_energy_eV": {"r²SCAN": 3.63, "HSE06": 3.61, "DD-PBE0": 3.72, "HISS": 4.27, "HSE06, relaxed": 3.59}}}], "level_(+2/0)_from_the_conduction_edge_eV": {"r²SCAN": 0.46, "HSE06": 0.38, "DD-PBE0": -0.03, "HISS": 0.11, "HSE06, relaxed": 0.35}, "that_level_with_the_lower_forms_one_hop_away_eV": {"r²SCAN": 0.26, "HSE06": 0.19, "DD-PBE0": -0.2, "HISS": -0.01, "HSE06, relaxed": 0.15}, "stable_charge_at_the_conduction_edge,_before_any_hop": {"r²SCAN": "+2", "HSE06": "+2", "DD-PBE0": "0", "HISS": "+2", "HSE06, relaxed": "+2"}, "those_methods_agree_on_it": false, "levels_with_every_charge_at_the_chosen_site_eV": {"(+2/+1)": {"r²SCAN": 1.41, "HSE06": 1.48, "DD-PBE0": 1.07, "HISS": 1.22, "HSE06, relaxed": 1.45}, "(+1/0)": {"r²SCAN": -0.49, "HSE06": -0.72, "DD-PBE0": -1.13, "HISS": -1.0, "HSE06, relaxed": -0.75}}, "correlation_energy_U_there,_the_second_electron's_level_less_the_first's_eV": {"r²SCAN": -1.89, "HSE06": -2.2, "DD-PBE0": -2.2, "HISS": -2.22, "HSE06, relaxed": -2.2}, "notes": ["At charge +2, the film doesn't go back once the defect is undone, but in r²SCAN stays 0.51 eV over where it began.", "At charge 0, the film doesn't go back once the defect is undone, but in r²SCAN stays 0.53 eV over where it began.", "In HISS, the other charge is the stable one after that hop."], "note_on_the_runs": "A run of rough relaxations has up to four, with the time of all and the steps of the longest.", "run_times": ["rough r²SCAN relaxations of a search, in our DFT code, 40 runs (161 to 162 atoms): 65 to 748 s each on 8 vCPUs (AMD EPYC, Intel Xeon).", "relaxations with a learned potential, and not DFT, 2 runs (161 atoms): 6 to 7 s each on one shared H100.", "r²SCAN relaxation and single point, in our DFT code, 5 runs (161 to 162 atoms): 197 to 355 s each on 8 vCPUs (AMD EPYC).", "single points in HSE06, DD-PBE0, HISS, with the search for lower states, in our DFT code, 4 runs (161 to 162 atoms): 47 to 128 s each on one H200.", "HSE06 relaxation and single point, in our DFT code, 4 runs (161 to 162 atoms): 20 to 57 s each on one H200.", "rough r²SCAN relaxations of a search, in our DFT code, 2 runs (161 atoms): 271 to 363 s each on 4 vCPUs (AMD EPYC).", "the molecule O₂ in each method, in our DFT code (2 atoms): 54 s on one H200.", "r²SCAN force constants by finite differences, in our DFT code (162 atoms): 249 s on 8 vCPUs (Intel Xeon).", "r²SCAN relaxation and single point, in our DFT code (162 atoms): 12 s on one H200.", "single points in r²SCAN, HSE06, DD-PBE0, HISS, with the search for lower states, in our DFT code (162 atoms): 113 s on one H200.", "single points in HSE06, with the search for lower states, in our DFT code (162 atoms): 34 s on one H200."]}